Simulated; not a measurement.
{"film": "amorphous In–Ga–Zn oxide (In:Ga:Zn = 1:1:2)", "defect": "an added water molecule", "series": "Water molecules in amorphous In–Ga–Zn oxide (In:Ga:Zn = 1:1:2), from site to site", "method": "Plane-wave PAW DFT in our DFT code, at the one k-point (¼, ¼, ¼) and at the film's own fixed lattice. r²SCAN found the structures, with the middle of a smooth cutoff at 330 eV in the searches and then at 540 eV. HSE06, DD-PBE0 and HISS are single points at those structures, at 510 eV. DD-PBE0 has 1/ε∞ = 0.28 of exact exchange, by the film's calculated ε∞, and HISS is a double range-separated hybrid. An even number of electrons was relaxed without spin, and then tested for a lower magnetic state in r²SCAN, but not in the hybrids. \"HSE06, relaxed\" is no single point, but has each structure converged again in HSE06. At each charge DFT relaxed starting structures about the site. Where a first round of those gave a form of the wanted sort, with an even number of electrons, a learned potential proposed more. The lowest form of that sort was taken, which needn't be the lowest in the cell. Where hops were searched, it then settled, step by step, into any lower minimum that it reaches with its charge kept, either over less than 0.2 eV or, if that minimum is no hop away, by a way no higher than its lowest hop. The film wasn't annealed about it. Only the neutral molecule was searched, whole or split into two hydroxyls. For those, each H in turn was also tried on every O within 6 Å of the chosen one, so they needn't be neighbours. The first starts lay within about 3.5 Å of the chosen O, and were followed wherever they relaxed to. No dispersion correction was added, which would lower a molecule's energy in the film. Its turning and rattling are treated as harmonic vibrations, which is crude in a wide void. A formation energy counts from the free molecule at rest. The edges are from a 2×2×2 mesh through Γ. Electrons that spread over more than a quarter of the atoms are the band's, and give no value. Atoms' charges and spins, lengths and harmonic wavenumbers are r²SCAN's, the last with all but the defect's own atoms held. A free energy adds the ideal gases, those atoms' modes and an O₂'s spin states, less the chosen O's three modes for each O of the film that those atoms include or replace, and no other change in the film's vibrations or edges. To see whether the glass itself had relaxed, each of r²SCAN's forms was undone and relaxed, which can miss a gain. A form one hop away wasn't, and may include one. It's the end of a hop that was recorded, and others may end lower. In, Ga and Zn count as bonded to O, F or N within 2.65, 2.35 and 2.5 Å, and to Cl within 0.35 more. Two anions are bonded within 2.1 Å, or 2.3 with Cl. A metal's count of O leaves out an added O₂. Its bond to O is broken or made if it passes that length by 0.15 Å on both sides. Coordinates are in Å from the middle of the defect's anions, or from the O that has most of a lone hole, as are a form's distances to the chosen site and to other forms. The film's change leaves out any atom that is added or taken out, with its bonds.", "film's_making": "The film is modelled by 8 cubic, periodic and stoichiometric cells of 162 atoms, with no surface and no hydrogen of their own. A learned potential cooled each from a melt, at 30 K/ps from 1,900 to 700 K, at no pressure. Most compositions were cooled more slowly, but those like this one then tend to crystallise. r²SCAN relaxed the cells to zero pressure, though a cube keeps a shear stress of about 1 GPa, and aged them: it put a vacancy (neutral, and +2) or a proton at each O, or a hydride beside each metal atom, relaxed, undid that and relaxed again, and kept any form that was over 0.04 eV lower with no O–O or metal–metal bond. A wider search can still find lower ones. A sputtered or ALD film isn't made so, and its structure may differ.", "known_errors": "At 30 sites of ten such defects in three compositions, r²SCAN's search was repeated with up to twice the starts and other random shakes. Of their 55 forms, 51 kept their energy within 0.05 eV. The other four differed by 0.3 to 0.5 eV (20 to 35% of r²SCAN's mean gap), two each way, so a search can miss a lower form. In cells four times as large, relaxed again in r²SCAN at the lower cutoff and with no new search, 55 formation energies moved by 0.13 eV, and 39 levels by 0.12 (root mean squares; both about 9% of that gap). Those of charged added O, of two holes and of two trapped electrons moved by up to 0.5. At the same structures, 16 r²SCAN levels differed in VASP by 0.04 eV, and 47 formation energies by 0.08 (root mean squares; 3 and 6% of that gap).", "lab_check": "No energy or level of this defect in an amorphous film was compared with a measurement, so those and their trends with composition are unchecked. In crystals, the enthalpies of making Zn(OH)₂, GaOOH and In(OH)₃ from their metals' oxides and water vapour were compared with measured ones, at 298 K and with r²SCAN's harmonic modes. HSE06's were 20% off (0.14 eV for each H₂O; a root mean square), within our bar of 0.2 eV, DD-PBE0's 19%, HISS's 18% and r²SCAN's 6%. HSE06's changes between metals were off by 97% of the measured changes (0.2 eV), which misses our bar of 50%, mostly as it binds GaOOH's water too weakly. The other hybrids' were about as far off, and r²SCAN's by 25%.", "cell": {"atoms": "In18 Ga18 Zn36 O90", "side_Å": 12.81, "film's_density_g/cm³": 5.67}, "site": "cell 1, site 152, an O that was chosen beside its cell's widest void", "cell's_gap_eV": {"r²SCAN": 1.35, "HSE06": 2.51, "DD-PBE0": 3.5, "HISS": 3.42, "HSE06, relaxed": 2.56}, "charges": [{"charge": "0", "starting_structures": "168", "it_is": "two hydroxyls", "its_anions": [{"atom": "O", "its_metals_(and_how_many_O_each_has)": "Ga at 1.87 Å (4 O), Zn at 2.03 Å (4 O)", "Bader_charge_e": -1.27}, {"atom": "O", "its_metals_(and_how_many_O_each_has)": "Zn at 2.04 Å (4 O), Zn at 2.19 Å (4 O), In at 2.19 Å (5 O)", "Bader_charge_e": -1.3}], "hydrogen": [{"nearest_O_Å": 0.995, "next_O_Å": 1.67, "between_those_O_Å": 2.64, "nearest_O's_metals": "Zn at 2.04 Å (4 O), Zn at 2.19 Å (4 O), In at 2.19 Å (5 O)", "other_H_Å": 5.346, "Bader_charge_e": 0.61}, {"nearest_O_Å": 0.982, "next_O_Å": 1.93, "between_those_O_Å": 2.87, "nearest_O's_metals": "Ga at 1.87 Å (4 O), Zn at 2.03 Å (4 O)", "other_H_Å": 5.346, "Bader_charge_e": 0.6}], "from_the_chosen_site_Å": 2.77, "film's_change": {"furthest_move": "O by 1.44 Å", "move_over_0.5_Å": "6 O, 5 Zn and 1 Ga", "bonds_broken": "1 In–O, 1 Ga–O and 6 Zn–O", "bonds_made": "2 Ga–O and 6 Zn–O"}, "atoms_within_3.5_Å_xyz": "Ga 1.55 0.68 0.68; O 0.72 -0.82 1.52; Zn -0.06 -0.56 -1.81; O -1.27 0.77 -1.27; O 1.73 -0.18 -0.91; Ga -2.07 0.58 0.35; H -1.36 -1.93 -0.31; O 0.60 2.27 0.85; O -0.60 -2.27 -0.85; O -1.53 0.71 2.13; In 1.21 -2.49 0.37; O -2.75 -1.12 0.15; Ga -0.51 -0.72 2.90; H 0.70 2.53 1.80; Zn -1.04 2.40 -2.24", "its_own_atoms'_wavenumbers_cm⁻¹": [3412, 3106, 1207, 1094, 1008, 668, 551, 423, 364, 304, 302, 213], "formation_energy_eV": {"r²SCAN": -1.02, "HSE06": -0.77, "DD-PBE0": -0.81, "HISS": -0.92, "HSE06, relaxed": -0.76}, "to_add_for_a_free_energy_eV": {"against": "0.01 bar of H₂O"}, "lowest_form_of_the_other_sort": {"it_is": "a whole molecule", "its_anions": [{"atom": "O", "its_metals_(and_how_many_O_each_has)": "Zn at 2.13 Å (5 O)", "Bader_charge_e": -1.27}], "hydrogen": [{"nearest_O_Å": 0.991, "next_O_Å": 1.76, "between_those_O_Å": 2.7, "nearest_O's_metals": "Zn at 2.13 Å (5 O)", "other_H_Å": 1.618, "Bader_charge_e": 0.62}, {"nearest_O_Å": 0.994, "next_O_Å": 1.73, "between_those_O_Å": 2.72, "nearest_O's_metals": "Zn at 2.13 Å (5 O)", "other_H_Å": 1.618, "Bader_charge_e": 0.64}], "from_the_chosen_site_Å": 2.81, "film's_change": {"furthest_move": "Zn by 0.81 Å", "move_over_0.5_Å": "1 Zn and 1 O", "bonds_made": "2 Zn–O"}, "atoms_within_3.5_Å_xyz": "O 0.00 0.00 0.00; H 0.11 -0.54 0.82; H 0.21 -0.56 -0.80; Zn 1.21 1.70 0.41; O -0.08 -0.91 2.54; O 0.41 -1.59 -2.17; O 2.60 0.56 1.15; O -1.07 -2.71 -0.27; In -2.37 -1.54 0.82; O 0.71 2.58 -1.29; O -2.50 0.34 1.64; Zn -1.00 0.90 2.76; O 0.47 2.07 2.33; O -2.58 -1.03 -1.69; O -2.60 1.85 -0.93; Ga -2.44 0.66 -2.29; O -0.84 0.80 -3.23", "its_own_atoms'_wavenumbers_cm⁻¹": [3207, 3146, 1600, 1002, 896, 726, 310, 215, 195], "formation_energy_eV": {"r²SCAN": -0.77, "HSE06": -0.44, "DD-PBE0": -0.46, "HISS": -0.43, "HSE06, relaxed": -0.44}, "to_add_for_a_free_energy_eV": {"against": "0.01 bar of H₂O", "100 °C": 0.84}}}], "two_hydroxyls_over_the_whole_molecule_eV": {"r²SCAN": -0.24, "HSE06": -0.33, "DD-PBE0": -0.36, "HISS": -0.49, "HSE06, relaxed": -0.33}, "notes": ["At charge 0, the film doesn't go back once the defect is undone, but in r²SCAN stays 0.51 eV over where it began."], "note_on_the_runs": "A run of rough relaxations has up to four, with the time of all and the steps of the longest.", "run_times": ["rough r²SCAN relaxations of a search, in our DFT code, 46 runs (162 to 165 atoms): 250 to 2,596 s each on 4 vCPUs (AMD EPYC, Intel Xeon).", "relaxations with a learned potential, and not DFT (165 atoms): 5 s on one shared H100.", "r²SCAN relaxation and single point, in our DFT code, 3 runs (162 to 165 atoms): 173 to 243 s each on 8 vCPUs (AMD EPYC).", "single points in HSE06, DD-PBE0, HISS, with the search for lower states, in our DFT code, 2 runs (165 atoms): 49 s each on one H100.", "HSE06 relaxation and single point, in our DFT code, 2 runs (165 atoms): 25 to 26 s each on one H100.", "r²SCAN force constants by finite differences, in our DFT code, 3 runs (162 to 165 atoms): 293 to 1,226 s each on 8 vCPUs (Intel Xeon).", "the molecule H₂O in each method, with its modes, in our DFT code (3 atoms): 178 s on 8 vCPUs (AMD EPYC).", "rough r²SCAN relaxations of a search, in our DFT code (162 atoms): 8 s on one H200.", "r²SCAN relaxation and single point, in our DFT code (162 atoms): 14 s on one H200.", "single points in HSE06, DD-PBE0, HISS, with the search for lower states, in our DFT code (162 atoms): 40 s on one H200.", "HSE06 relaxation and single point, in our DFT code (162 atoms): 21 s on one H200.", "single points in r²SCAN, HSE06, DD-PBE0, HISS, with the search for lower states, in our DFT code (162 atoms): 114 s on one H200.", "single points in HSE06, with the search for lower states, in our DFT code (162 atoms): 39 s on one H200."]}